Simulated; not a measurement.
{"formula": "Li2Mn3F8", "space_group": "P-1", "property": "effective masses", "method": {"name": "r²SCAN+U without spin–orbit coupling or phonons, as the bare bands' conductivity masses, averaged over each edge's carriers at 300 K", "program": "The DFT code and BoltzTraP2 26.3.1"}, "notes": ["A carrier's mass is the harmonic mean over directions.", "The distance to the next band is the least at one k-point, among the states within 0.1 eV of the edge.", "A density-of-states mass is that of one band with both spins which would hold as many carriers.", "The moments are held in their order, which a real crystal may have lost at 300 K. Another order, even of nearly the same energy, can halve or double a heavy mass.", "Values are capped at 50 mₑ. A heavier mass is only rough, and the interpolation's noise can make it far too light.", "These masses can depend strongly on the U, and with the same U two codes differed by a quarter in one of our tests. Real carriers in such a crystal may hop as small polarons, which are left out.", "Coordinates of k are in the reciprocal axes of the conventional cell.", "The remaining notes are on the crystal's structure and ground state.", "In our tests on five chlorides and bromides, the gap in r²SCAN with a U was up to 1.5 eV too narrow. We have tested no fluoride, whose gap may be several eV too narrow.", "r²SCAN+U can choose the wrong magnetic order, or give one to a crystal that really has none."], "caution": "Some of these results are doubtful; see the notes after them.", "values": {"electron_mass_mₑ": 0.58, "electron_masses_by_direction_mₑ": {"at 12° from [111]": 0.57, "at 16° from the normal to the ab plane": 0.58, "at 15° from [1−10]": 0.6}, "electron_density_of_states_mass_mₑ": 0.36, "effective_density_of_conduction_states_at_300_K_per_cm3": 5.5e+18, "conduction_bottom_at": "Γ", "distance_to_the_next_conduction_band_of_its_spin_eV": 1.78, "distance_to_the_conduction_bottom_of_the_other_spin_eV": 0.37, "hole_mass_mₑ": 17, "hole_masses_by_direction_mₑ": {"at 10° from the normal to the ab plane": 7.8, "at 19° from the normal to the bc plane": 32, "at 14° from [110]": "over 50"}, "hole_density_of_states_mass_mₑ": 8.8, "effective_density_of_valence_states_at_300_K_per_cm3": 6.6e+20, "valence_top_at": "zone-boundary point k = (0, 0.5, 0)", "distance_to_the_next_valence_band_of_its_spin_eV": 0.16, "distance_to_the_valence_top_of_the_other_spin_eV": 0.24}, "structure": {"cell": {"a": 5.308, "b": 5.841, "c": 5.927, "alpha": 72.05, "beta": 89.86, "gamma": 61.77}, "sites": [["Li", "2i", 0.4618, 0.0856, 0.2576], ["Mn", "1a", 0, 0, 0], ["Mn", "2i", 0.2291, 0.532, 0.6534], ["F", "2i", 0.2208, 0.2309, 0.9532], ["F", "2i", 0.2242, 0.257, 0.4661], ["F", "2i", 0.2901, 0.7678, 0.8164], ["F", "2i", 0.3135, 0.7516, 0.3236]], "relaxed_in": "r²SCAN+U (U = 1.7 eV on Mn)", "starting_structure": "a calculated one from the Materials Project"}, "ground_state": {"method": "r²SCAN+U", "program": "dft", "energy_above_hull_meV_per_atom": 22, "magnetic_order": "ferrimagnetic"}, "notes_on_the_results": {"notes": ["Holes, whose edge lies at the zone-boundary point k = (0, 0.5, 0): 7.79 mₑ at 10° from the normal to the ab plane, 31.8 at 19° from the normal to the bc plane and 78 at 14° from [110], with a harmonic mean of 17.4. Their density-of-states mass, that of one band with both spins which would hold as many carriers as all their valleys do, is 8.85 mₑ. At the edge's own wavevector, the next band of its spin lies 0.27 eV lower. Among the states within 0.1 eV of the edge, that vertical distance falls to about 0.16 eV. The other spin's edge lies about 0.24 eV lower.", "The remaining notes are on the crystal's structure and ground state.", "Learned potentials relaxed some other structures of this formula and put them higher, and DFT didn't calculate them, so one may still be lower."], "on_the_method": {"known_error": "We have no test on magnets or on bands as narrow as its holes', whose masses depend strongly on the functional and the U, and whose real carriers often hop as small polarons."}}, "run_times": {"this_property": ["r²SCAN+U single point with band energies, 5 runs (13 atoms, 280 k-points, spin-polarised): from 16 s (bands at 320 k-points) to 37 s (bands at 306 k-points) on 16 vCPUs, summing to 2.5 min.", "BoltzTraP2, band interpolation and Boltzmann transport (13 atoms, 7 bands, 698 irreducible k-points): 12 s on 4 vCPUs (AMD EPYC).", "Together these used 40 vCPU-minutes."]}}